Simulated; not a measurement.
{"formula": "TiAuIn", "space_group": "F-43m", "property": "surface energy and band edges", "of": {"face": "(3 1 1)", "terminations": ["Au, with In at 0.47 Å beneath it as cut", "Ti, with In at 0.95 Å beneath it as cut"]}, "method": {"name": "r²SCAN on a slab, with HSE06 for the band edges that are marked so", "program": "dft", "known_error": "We haven't tested such a face's values against measurement."}, "notes": ["The surface stress is rough: in our test on one face of a metal, it went from 0.8 to 1.9 N/m with the mesh and the thickness.", "The cut breaks 15.2 Ti–In (3.14 Å), 9.1 Au–In (2.72 Å) and 9.1 Ti–Au (2.72 Å) bonds per nm², for the two new faces together.", "The slab's two sides differ, so its energy and stress are their means, and any pair of numbers is in the order of the terminations.", "The slab is bare and stoichiometric. A learned potential (PET-OMat) chose its cut and starting positions, from which r²SCAN relaxed it, with its middle held. A reconstruction may have been missed.", "The values leave out spin–orbit coupling.", "The remaining notes are on the crystal's structure and ground state.", "In an intermetallic compound, boride, carbide or silicide of a transition metal, the gap in r²SCAN can be too wide as well as too narrow."], "caution": "Some of these results are doubtful; see the notes after them.", "structure": {"cell": {"a": 6.29}, "sites": [["Ti", "4a", 0, 0, 0], ["Au", "4c", 0.25, 0.25, 0.25], ["In", "4b", 0.5, 0.5, 0.5]], "relaxed_in": "r²SCAN", "starting_structure": "a calculated one from the Alexandria database", "slab": {"atoms": 33, "thickness_A": 20.9, "surface_cell": {"a": 4.45, "b": 7.7, "gamma": 106.8}}}, "values": {"mean_surface_energy_J_per_m2": 1.54, "ionisation_energy_eV": null, "electron_affinity_eV": null, "mean_tensile_surface_stress_averaged_over_directions_N_per_m": 0.5, "outer_atoms_move_out_from_slab_middle_A": [{"Au": -0.04}, {"Ti": -1.96}]}, "ground_state": {"method": "r²SCAN", "program": "dft", "energy_above_hull_meV_per_atom": 4, "magnetic_order": "none"}, "notes_on_the_results": {"notes": ["Once relaxed, the slab seems to have an electric field inside, which tilts its levels from one face to the other. So its levels are unreliable, and aren't given as values.", "Relaxing forms new Ti–Ti bonds of 2.66 Å.", "It moves Ti atoms by up to 2.4 Å, so the values are of a face that has rearranged, and may no longer end as it was cut.", "The slab has no gap, because its faces have states of their own or charge passes between them. Moments or a larger reconstruction could open a gap and lower the energy.", "The remaining notes are on the crystal's structure and ground state.", "Learned potentials relaxed some other structures of this formula and put them higher, and DFT didn't calculate them, so one may still be lower."]}, "run_times": {"this_property": ["The learned potential PET-OMat, first guess at the structure, which DFT may not use (3 atoms): 7 s on 4 vCPUs (AMD EPYC).", "The learned potential PET-OMat, screening and relaxations of candidate slabs, 5 runs (at most 128 atoms): from 23 s (1 face) to 2.9 min (7 faces) on 16 vCPUs (AMD EPYC), summing to 5.8 min.", "r²SCAN single point, 11 runs: from 20 s (3 atoms, 490 k-points) to 2.7 min (6 atoms, 1,911 k-points) on 4 vCPUs (Intel Xeon), summing to 14 min.", "r²SCAN single point, 15 runs (cell with vacuum): from 24 s (18 atoms, 169 k-points) to 6.1 min (33 atoms, 104 k-points) on 16 vCPUs, summing to 26 min.", "r²SCAN relaxation in a fixed cell, 12 runs (cell with vacuum): from 27 s (30 atoms, 54 k-points, 4 steps) to 2.2 min (24 atoms, 45 k-points, 5 steps) on 16 vCPUs, summing to 14 min.", "HSE06 single point with band energies (3 atoms, 6×6×6 k-mesh, bands at 2 k-points): 12 s on 16 vCPUs (AMD EPYC).", "r²SCAN single point with band energies, 2 runs (3 atoms, bands at 1 k-point): 5 s (6×6×6 k-mesh) and 8 s (7×7×7 k-mesh) on 4 vCPUs (Intel Xeon).", "HSE06 single point, 4 runs (cell with vacuum): from 2.5 min (21 atoms, 20 k-points) to 6.2 min (30 atoms, 16 k-points) on 16 vCPUs (Intel Xeon), summing to 17 min.", "Together these used 18 vCPU-hours.", "These runs were for 5 cuts of its faces together."]}}